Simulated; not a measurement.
{"formula": "Na2Ni(C5O5)2·6H2O", "space_group": "P-1", "property": "electric field gradients and quadrupole couplings", "method": {"name": "r²SCAN+U+rVV10 (U = 2.4 eV on Ni)", "program": "our DFT code", "known_error": "In our tests on 74 crystals, none a known magnet or with a U, 83 quadrupole couplings lay typically 10% from the measured ones, but small ones can be far off, and in four salts with nearly degenerate d orbitals Fe's Mössbauer splittings were mostly 1.6 to 3 times too large."}, "notes": ["The gradients are for atoms at rest. Vzz is the tensor's principal value of largest size. A coupling is the size of eQVzz/h, for the isotope's tabulated quadrupole moment Q (Stone, IAEA, INDC(NDS)-0833, 2021). A site's number counts its element's sites in the structure's order.", "The gradient at Ni is less sure than the known error says. In our repeats of gradients over 0.3 × 10²¹ V/m² that passed our other checks, our DFT code's and VASP's sizes differed by over a quarter at 17 of 48 sites of Ni and 12 of 44 of Ir, against 4% of all others.", "The gradients are those of the magnetic state, whose order, uneven filling of the orbitals or slight distortion can give a site a gradient or an asymmetry that the structure's symmetry forbids. Where it makes a site's atoms differ, the largest is given. An NQR line leaves out the hyperfine field of that order, which would split it.", "Our tests had no ²H. Where water or a CH₃, NH₃ or NH₄ group turns, a measured coupling is an average, and can be far smaller.", "The remaining notes are on the crystal's structure and ground state.", "In our tests on oxides of divalent Mn or Ni, the gap in r²SCAN with a U was mostly too narrow, by up to 1.8 eV.", "r²SCAN+U+rVV10 can choose the wrong magnetic order, or give one to a crystal that really has none."], "caution": "Some of these results are doubtful; see the notes after them.", "values": {"sites": {"Na": {"Vzz_1e21_V_per_m2": -0.65, "asymmetry": 0.38, "Vzz_axis": "at 35° to its shortest bond (to O)", "isotope": "23Na", "quadrupole_coupling_size_MHz": 1.63, "highest_NQR_line_MHz": 0.836}, "Ni": {"Vzz_1e21_V_per_m2": -4.63, "asymmetry": 0.83, "isotope": "61Ni", "quadrupole_coupling_size_MHz": 18.2, "highest_NQR_line_MHz": 10.1}, "H1": {"Vzz_1e21_V_per_m2": 3.67, "asymmetry": 0.12, "isotope": "2H", "quadrupole_coupling_size_MHz": 0.254, "highest_NQR_line_MHz": 0.198}, "H2": {"Vzz_1e21_V_per_m2": 3.64, "asymmetry": 0.12, "isotope": "2H", "quadrupole_coupling_size_MHz": 0.251, "highest_NQR_line_MHz": 0.196}, "H3": {"Vzz_1e21_V_per_m2": 3.72, "asymmetry": 0.11, "isotope": "2H", "quadrupole_coupling_size_MHz": 0.257, "highest_NQR_line_MHz": 0.2}, "H4": {"Vzz_1e21_V_per_m2": 2.76, "asymmetry": 0.13, "isotope": "2H", "quadrupole_coupling_size_MHz": 0.19, "highest_NQR_line_MHz": 0.149}, "H5": {"Vzz_1e21_V_per_m2": 3.36, "asymmetry": 0.12, "isotope": "2H", "quadrupole_coupling_size_MHz": 0.232, "highest_NQR_line_MHz": 0.181}, "H6": {"Vzz_1e21_V_per_m2": 2.82, "asymmetry": 0.12, "isotope": "2H", "quadrupole_coupling_size_MHz": 0.195, "highest_NQR_line_MHz": 0.152}, "C1": {"Vzz_1e21_V_per_m2": 3.52, "asymmetry": 0.7}, "C2": {"Vzz_1e21_V_per_m2": 3.61, "asymmetry": 0.75}, "C3": {"Vzz_1e21_V_per_m2": 3.7, "asymmetry": 0.42}, "C4": {"Vzz_1e21_V_per_m2": 3.79, "asymmetry": 0.39}, "C5": {"Vzz_1e21_V_per_m2": 4.11, "asymmetry": 0.33}, "O1": {"Vzz_1e21_V_per_m2": -13.7, "asymmetry": 0.81, "isotope": "17O", "quadrupole_coupling_size_MHz": 8.46, "highest_NQR_line_MHz": 2.31}, "O2": {"Vzz_1e21_V_per_m2": -11.8, "asymmetry": 0.62, "isotope": "17O", "quadrupole_coupling_size_MHz": 7.32, "highest_NQR_line_MHz": 2.06}, "O3": {"Vzz_1e21_V_per_m2": -10.8, "asymmetry": 0.7, "isotope": "17O", "quadrupole_coupling_size_MHz": 6.71, "highest_NQR_line_MHz": 1.86}, "O4": {"Vzz_1e21_V_per_m2": -14.3, "asymmetry": 0.19, "isotope": "17O", "quadrupole_coupling_size_MHz": 8.86, "highest_NQR_line_MHz": 2.64}, "O5": {"Vzz_1e21_V_per_m2": -11.3, "asymmetry": 0.68, "isotope": "17O", "quadrupole_coupling_size_MHz": 7.01, "highest_NQR_line_MHz": 1.96}, "O6": {"Vzz_1e21_V_per_m2": -14.8, "asymmetry": 0.11, "isotope": "17O", "quadrupole_coupling_size_MHz": 9.19, "highest_NQR_line_MHz": 2.75}, "O7": {"Vzz_1e21_V_per_m2": -12.8, "asymmetry": 0.87, "isotope": "17O", "quadrupole_coupling_size_MHz": 7.92, "highest_NQR_line_MHz": 2.14}, "O8": {"Vzz_1e21_V_per_m2": -16.2, "asymmetry": 0.07, "isotope": "17O", "quadrupole_coupling_size_MHz": 10.0, "highest_NQR_line_MHz": 3.0}}}, "structure": {"cell": {"a": 6.747, "b": 7.851, "c": 8.538, "alpha": 101.85, "beta": 111.25, "gamma": 97.2}, "sites": [["Na", "2i", 0.2436, 0.0065, 0.4953], ["Ni", "1a", 0, 0, 0], ["H", "2i", 0.1384, 0.3221, 0.595], ["H", "2i", 0.1321, 0.2496, 0.7509], ["H", "2i", 0.2822, 0.8739, 0.808], ["H", "2i", 0.3073, 0.8146, 0.0465], ["H", "2i", 0.3186, 0.7383, 0.6615], ["H", "2i", 0.4159, 0.0213, 0.1311], ["C", "2i", 0.1856, 0.318, 0.252], ["C", "2i", 0.1893, 0.3505, 0.093], ["C", "2i", 0.258, 0.4882, 0.385], ["C", "2i", 0.28, 0.5372, 0.1227], ["C", "2i", 0.3264, 0.6259, 0.3072], ["O", "2i", 0.0922, 0.215, 0.6251], ["O", "2i", 0.1217, 0.1636, 0.261], ["O", "2i", 0.118, 0.2289, 0.9518], ["O", "2i", 0.264, 0.5146, 0.5354], ["O", "2i", 0.2884, 0.9357, 0.034], ["O", "2i", 0.3065, 0.6074, 0.0125], ["O", "2i", 0.3464, 0.8651, 0.722], ["O", "2i", 0.4059, 0.7857, 0.3819]], "relaxed_in": "r²SCAN+U+rVV10 (U = 2.4 eV on Ni)", "starting_structure": "a measured one from the Crystallography Open Database"}, "ground_state": {"method": "r²SCAN+U+rVV10", "program": "our DFT code", "energy_above_hull_meV_per_atom": 163, "magnetic_order": "ferromagnetic", "kind_of_order_is_decided_in_this_method": false}, "notes_on_the_results": {"notes": ["Where the asymmetry is near 1, Vzz's sign and axis say little.", "The remaining notes are on the crystal's structure and ground state.", "The magnetic order is undecided, since the lowest states are too close to rank with confidence."]}, "run_times": {"this_property": ["Our DFT code, r²SCAN+U+rVV10 single point with electric field gradients (41 atoms, 120 k-points, spin-polarised): 90 s on 16 vCPUs (AMD EPYC)."]}}